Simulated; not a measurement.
{"formula": "Co2Nb2O7", "space_group": "C2/m", "property": "magnetic ordering temperature, exchange couplings and magnons", "method": {"name": "r²SCAN+U (U = 2.3 eV on Co) fit to collinear orders' energies, with a classical Monte Carlo", "program": "The DFT code and UppASD 6.0.2", "known_error": "On oxides and fluorides with a U it was mostly too low, and came within a quarter of the measured ordering temperature for 7 of 9 in our first test but only 1 of 11 in a second, where it gave 0.1 to 2 times the measured one, and it was far too high for a ferromagnetic iodide."}, "notes": ["The couplings are from the energies of collinear orders, with the relaxed crystal held. 19 runs were made, in cells of up to 22 atoms. The k-meshes have 36 to 75 points.", "The magnons are from linear spin-wave theory without anisotropy.", "The Curie–Weiss temperature is much rougher than an ordering temperature, and can have the wrong sign where couplings compete.", "A coupling's neighbours are the number of such pairs that an atom of its first site has, on average.", "With the same couplings, quantum spins S would have mean-field and Curie–Weiss temperatures (S + 1)/S times as large as these classical ones.", "With a U the couplings and magnons may still be too strong. Classical spins order too low, which can hide that in the temperature.", "The remaining notes are on the crystal's structure and ground state.", "In our tests on oxides, the gap in r²SCAN with a U missed measured ones by 0.5 eV on average, and was about as often too wide as too narrow.", "r²SCAN+U can choose the wrong magnetic order, or give one to a crystal that really has none."], "values": {"neel_temperature_K": 12, "mean_field_temperature_K": 23, "curie_weiss_temperature_K": -23, "model_keeps_the_order": true, "magnon_bandwidth_meV": 4.8, "fastest_magnon_speed_km_per_s": 2.0, "slowest_magnon_speed_km_per_s": 0.59, "mean_spins_with_what_they_induce_μB": {"Co": 3.0}, "chief_couplings": [{"pair": "Co–Co", "distance_Å": 3.23, "neighbours": 1, "spins": "parallel", "J_meV": 0.69}, {"pair": "Co–Co", "distance_Å": 3.49, "neighbours": 2, "spins": "opposed", "J_meV": -2.29}, {"pair": "Co–Co", "distance_Å": 5.29, "neighbours": 1, "spins": "parallel", "J_meV": -0.51}, {"pair": "Co–Co", "distance_Å": 5.29, "neighbours": 2, "spins": "parallel", "J_meV": 0.03}, {"pair": "Co–Co", "distance_Å": 5.41, "neighbours": 4, "spins": "opposed", "J_meV": -0.07}, {"pair": "Co–Co", "distance_Å": 5.77, "neighbours": 2, "spins": "opposed", "J_meV": -0.33}, {"pair": "Co–Co", "distance_Å": 6.19, "neighbours": 2, "spins": "parallel", "J_meV": -0.03}, {"pair": "Co–Co", "distance_Å": 6.66, "neighbours": 2, "spins": "parallel", "J_meV": -0.02}, {"pair": "Co–Co", "distance_Å": 7.1, "neighbours": 4, "spins": "opposed", "J_meV": -0.12}, {"pair": "Co–Co", "distance_Å": 7.48, "neighbours": 2, "spins": "parallel", "J_meV": -0.11}]}, "structure": {"cell": {"a": 6.656, "b": 8.522, "c": 5.285, "beta": 101.14}, "sites": [["Co", "4g", 0, 0.3108, 0], ["Nb", "4i", 0.2558, 0, 0.3997], ["O", "2c", 0, 0, 0.5], ["O", "4i", 0.4404, 0, 0.7295], ["O", "8j", 0.227, 0.1825, 0.2118]], "relaxed_in": "r²SCAN+U (U = 2.3 eV on Co)", "starting_structure": "a guess, made by putting other elements into a known structure and scaling its cell"}, "ground_state": {"method": "r²SCAN+U", "program": "dft", "energy_above_hull_meV_per_atom": 84, "magnetic_order": "antiferromagnetic"}, "notes_on_the_results": {"notes": ["They are fitted to E = −Σ J e·e over pairs of unit vectors, so a positive J favours parallel spins. There are 10 couplings, out to 7.5 Å, which take in those of longer bonds. The fit has no separate term for 2 bonds within that reach, the shortest at 6.85 Å, so their couplings are either missing or taken in by others. The fit misses the energies by 0.01 meV per spin, where those energies span 6.0 meV per spin.", "All of one atom's couplings add up to: Co +5.92 meV. In such a sum each counts as positive where it favours this order. In the model, parallel spins lie 6.0 meV per spin above this order, with the structure held.", "In the model this order is stable against every small turn, so no spiral, canting or other order lies lower."]}, "run_times": {"this_property": ["r²SCAN+U single point, 9 runs (spin-polarised): from 17 s (11 atoms, 75 k-points) to 37 s (22 atoms, 36 k-points) on 4 vCPUs (AMD EPYC), summing to 4.2 min.", "r²SCAN+U single point, 10 runs (22 atoms, spin-polarised): from 9 s (45 k-points) to 17 s (40 k-points) on 16 vCPUs (AMD EPYC), summing to 2.2 min.", "UppASD, classical Heisenberg Monte Carlo temperature scan with the model's ground state and spin waves (4 spins and 44 couplings per cell, supercells of some thousands of spins): 33 s on 16 vCPUs (AMD EPYC).", "Together these used 61 vCPU-minutes."]}}